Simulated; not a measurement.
{"formula": "MnPO4", "space_group": "P-1", "property": "effective masses", "method": {"name": "r²SCAN+U without spin–orbit coupling or phonons, as the bare bands' conductivity masses, averaged over each edge's carriers at 300 K", "program": "The DFT code and BoltzTraP2 26.3.1"}, "notes": ["A carrier's mass is the harmonic mean over directions.", "The distance to the next band is the least at one k-point, among the states within 0.1 eV of the edge.", "The moments are held in their order, which a real crystal may have lost at 300 K. Another order, even of nearly the same energy, can halve or double a heavy mass.", "These masses can depend strongly on the U, and with the same U two codes differed by a quarter in one of our tests. Real carriers in such a crystal may hop as small polarons, which are left out.", "Coordinates of k are in the reciprocal axes of the conventional cell.", "The remaining notes are on the crystal's structure and ground state.", "In our tests on oxides, the gap in r²SCAN with a U missed measured ones by 0.5 eV on average, and was about as often too wide as too narrow.", "r²SCAN+U can choose the wrong magnetic order, or give one to a crystal that really has none."], "caution": "Some of these results are doubtful; see the notes after them.", "values": {"electron_mass_mₑ": 1.8, "electron_masses_by_direction_mₑ": {"at 3° from c": 0.97, "at 9° from [1−10]": 1.7, "at 5° from [110]": 12}, "electron_density_of_states_mass_mₑ": 2.4, "effective_density_of_conduction_states_at_300_K_per_cm3": 9.5e+19, "conduction_bottom_at": "Γ", "distance_to_the_next_conduction_band_of_its_spin_eV": 2.35, "hole_mass_mₑ": 4.3, "hole_masses_by_direction_mₑ": {"at 23° from the normal to the bc plane": 2.8, "at 17° from [1−11]": 4.3, "at 20° from [111]": 9.0}, "hole_density_of_states_mass_mₑ": 4.5, "effective_density_of_valence_states_at_300_K_per_cm3": 2.4e+20, "valence_top_at": "zone-boundary point k = (0.5, 0.5, 0.5)", "distance_to_the_next_valence_band_of_its_spin_eV": 0.47}, "structure": {"cell": {"a": 5.018, "b": 5.111, "c": 6.147, "alpha": 79.04, "beta": 88.83, "gamma": 73.01}, "sites": [["Mn", "2i", 0.133, 0.2671, 0.2028], ["P", "2i", 0.2895, 0.1432, 0.715], ["O", "2i", 0.1225, 0.3483, 0.8686], ["O", "2i", 0.1963, 0.8851, 0.7489], ["O", "2i", 0.2468, 0.3115, 0.4784], ["O", "2i", 0.4005, 0.9249, 0.2124]], "relaxed_in": "r²SCAN+U (U = 1.7 eV on Mn)", "starting_structure": "a calculated one from the Alexandria database"}, "ground_state": {"method": "r²SCAN+U", "program": "dft", "energy_above_hull_meV_per_atom": 40, "magnetic_order": "antiferromagnetic"}, "notes_on_the_results": {"notes": ["The gap of these bands, 1.55 eV, is well under HSE06's, 3.07, but HSE06 can overstate the gaps of such compounds, so either may be the nearer.", "The remaining notes are on the crystal's structure and ground state.", "The crystal lies 40 meV per atom above another structure of this formula, one built by analogy with a form of MnAsO₄, in space group P2_1/c."], "on_the_method": {"known_error": "We have no test on magnets or on bands as narrow as its holes', whose masses depend strongly on the functional and the U, and whose real carriers often hop as small polarons."}}, "run_times": {"this_property": ["r²SCAN+U single point with band energies, 5 runs (12 atoms, 252 k-points, spin-polarised): from 25 s (bands at 297 k-points) to 37 s (bands at 320 k-points) on 16 vCPUs (AMD EPYC), summing to 2.6 min.", "BoltzTraP2, band interpolation and Boltzmann transport (12 atoms, 4 bands, 709 irreducible k-points): 13 s on 4 vCPUs (AMD EPYC).", "Together these used 43 vCPU-minutes."]}}